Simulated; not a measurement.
{"formula": "Fe10O11F9", "space_group": "P1", "property": "relaxed structure and formation energy", "method": {"name": "r²SCAN+U (U = 2.5 eV on Fe)", "program": "dft", "known_error": "On oxides and halides with a U in our tests, it missed measured formation enthalpies by 0.03 eV per atom and volumes by 1% on average. Its competing phases and elements may have used any of our builds. Put on one zero, their energies agreed within 0.13 meV per atom in nine of ten, but about one magnetic run in fifty ended in another state."}, "notes": ["A learned potential took the relaxation's first steps, and DFT finished it. No distortion of lower symmetry was looked for, except any that an order of spins or orbitals brings, so the crystal may be unstable against one.", "The hull is built from a list of measured and predicted phases of these elements, in the same method. Most of those were relaxed by a learned potential and then loosely by DFT, which in a few left the potential's cell as it was.", "The energies of the metals with a U, and of O₂, F₂ and Cl₂, each have a shift that is fitted to measured formation enthalpies.", "In our tests on fluorides of Cr and Co, the method favoured the metal's higher valence by about 0.2 eV per metal atom, which bears on the energy above the hull.", "A label such as Fe1 counts that element's sites, in the structure's order.", "The formation energy is relative to Fe's fitted energy, O₂'s fitted energy and F₂'s fitted energy.", "Its gap is called direct or indirect in the zone of the magnetic cell, which is twice as large as the crystal's primitive cell and folds its bands.", "In our tests on oxides, the gap in r²SCAN with a U missed measured ones by 0.5 eV on average, and was about as often too wide as too narrow.", "r²SCAN+U can choose the wrong magnetic order, or give one to a crystal that really has none."], "caution": "Some of these results are doubtful; see the notes after them.", "structure": {"cell": {"a": 4.642, "b": 4.653, "c": 15.126, "alpha": 89.63, "beta": 89.67, "gamma": 88.81}, "sites": [["Fe", "1a", 0, 0, 0], ["Fe", "1a", 0.0057, 0.0061, 0.7986], ["Fe", "1a", 0.4124, 0.5063, 0.8994], ["Fe", "1a", 0.4261, 0.4872, 0.6971], ["Fe", "1a", 0.4251, 0.4839, 0.1018], ["Fe", "1a", 0.4402, 0.4703, 0.3063], ["Fe", "1a", 0.5075, 0.5393, 0.4942], ["Fe", "1a", 0.9292, 0.0511, 0.5988], ["Fe", "1a", 0.9351, 0.0553, 0.1999], ["Fe", "1a", 0.9696, 1.0057, 0.3991], ["O", "1a", 0.1379, 0.1902, 0.3032], ["O", "1a", 0.1431, 0.2011, 0.1006], ["O", "1a", 0.1479, 0.2051, 0.6968], ["O", "1a", 0.1555, 0.1983, 0.8994], ["O", "1a", 0.2672, 0.6971, 0.7968], ["O", "1a", 0.2653, 0.6948, 0.0018], ["O", "1a", 0.2636, 0.7201, 0.4017], ["O", "1a", 0.6308, 0.3211, 0.2014], ["O", "1a", 0.65, 0.344, 0.5978], ["O", "1a", 0.6721, 0.3098, 0.401], ["O", "1a", 0.7848, 0.8389, 0.4968], ["F", "1a", 0.1689, 0.2303, 0.5016], ["F", "1a", 0.2297, 0.7055, 0.2018], ["F", "1a", 0.257, 0.7299, 0.5975], ["F", "1a", 0.6576, 0.2987, 0.7994], ["F", "1a", 0.6551, 0.2956, 0.9991], ["F", "1a", 0.7448, 0.8081, 0.2976], ["F", "1a", 0.7477, 0.8091, 0.1006], ["F", "1a", 0.7526, 0.8174, 0.699], ["F", "1a", 0.7627, 0.7991, 0.8994]], "relaxed_in": "r²SCAN+U (U = 2.5 eV on Fe)", "before_relaxation": {"source": "a calculated one from the Materials Project", "space_group": "P1", "cell": {"a": 4.728, "b": 4.739, "c": 15.384, "alpha": 89.85, "beta": 89.67, "gamma": 88.84}, "sites": [["Fe", "1a", 0, 0, 0], ["Fe", "1a", 0.003, 0.001, 0.798], ["Fe", "1a", 0.4166, 0.5048, 0.8985], ["Fe", "1a", 0.4291, 0.4792, 0.6958], ["Fe", "1a", 0.4318, 0.4848, 0.1013], ["Fe", "1a", 0.4398, 0.4699, 0.3056], ["Fe", "1a", 0.5018, 0.5315, 0.493], ["Fe", "1a", 0.931, 0.0386, 0.5978], ["Fe", "1a", 0.9408, 0.0511, 0.2004], ["Fe", "1a", 0.9658, 0.9998, 0.3991], ["O", "1a", 0.1396, 0.1879, 0.3027], ["O", "1a", 0.1415, 0.1978, 0.1007], ["O", "1a", 0.1438, 0.1925, 0.6955], ["O", "1a", 0.1574, 0.1872, 0.899], ["O", "1a", 0.2672, 0.6845, 0.7954], ["O", "1a", 0.2679, 0.6867, 0.0018], ["O", "1a", 0.2675, 0.7038, 0.3992], ["O", "1a", 0.628, 0.3177, 0.2009], ["O", "1a", 0.6452, 0.3332, 0.597], ["O", "1a", 0.6676, 0.3033, 0.3991], ["O", "1a", 0.7838, 0.829, 0.4968], ["F", "1a", 0.1633, 0.2154, 0.4999], ["F", "1a", 0.2388, 0.7037, 0.2013], ["F", "1a", 0.2579, 0.7169, 0.5963], ["F", "1a", 0.6558, 0.293, 0.7987], ["F", "1a", 0.6558, 0.2942, 0.9987], ["F", "1a", 0.7528, 0.8057, 0.2968], ["F", "1a", 0.7541, 0.8074, 0.1006], ["F", "1a", 0.755, 0.8098, 0.6979], ["F", "1a", 0.7651, 0.7954, 0.8987]]}}, "values": {"formation_energy_eV_per_atom": -2.01, "energy_above_hull_meV_per_atom": 38, "band_gap_eV": 0.36, "gap_is_direct": false, "least_direct_gap_eV": 0.38, "density_g_per_cm3": 4.6, "volume_Å3_per_atom": 10.89, "magnetic_order": "antiferromagnetic", "kind_of_order_is_decided_in_this_method": true, "net_moment_μB_per_formula_unit": 0.0, "dimensions_of_bonding": 3, "is_polar": true, "nearest_neighbours_Å": {"Fe–O": 1.86, "Fe–F": 2.03}, "neighbours": {"Fe1, Fe2, Fe3, Fe4, Fe5 and Fe9": "3 O at 1.86 to 1.94 Å and 3 F at 2.03 to 2.18 Å [FeO₃F₃ octahedron, uneven bonds, angles 79 to 109°]", "Fe6 and Fe7": "4 O at 1.92 to 2.02 Å and 2 F at 2.13 to 2.15 Å [FeO₄F₂ octahedron, angles 77 to 103°]", "Fe8": "3 O (1 at 1.86, 1 at 1.95 and 1 at 1.97 Å) and 3 F (1 at 2.03, 1 at 2.04 and 1 at 2.11 Å) [FeO₃F₃ octahedron, uneven bonds, angles 80 to 100°]", "Fe10": "4 O at 1.86 to 1.96 Å and 2 F at 2.09 and 2.10 Å [FeO₄F₂ octahedron, uneven bonds, angles 80 to 99°]", "O1, O2, O3, O4, O5, O6, O8, O9 and O11": "3 Fe at 1.86 to 1.97 Å", "O7 and O10": "3 Fe at 1.89 to 2.02 Å", "F1, F2, F3, F4, F5, F6 and F8": "3 Fe at 2.03 to 2.18 Å", "F7 and F9": "3 Fe at 2.10 to 2.15 Å"}, "shortest_distances_of_other_pairs_Å": {"Fe–Fe": 2.88}, "lowest_mixture_of_other_formulas": [{"formula": "Fe2O3", "space_group": "R-3c", "share_of_atoms": 0.583, "formation_energy_eV_per_atom": -1.703, "structure_is_from": "the Materials Project"}, {"formula": "FeF3", "space_group": "R-3c", "share_of_atoms": 0.4, "formation_energy_eV_per_atom": -2.638, "structure_is_from": "the Materials Project"}, {"formula": "O2", "share_of_atoms": 0.017}], "energy_above_that_mixture_meV_per_atom": 38}, "notes_on_the_results": {"notes": ["Through its 3 to 4 O and 2 to 3 F, each Fe shares edges with 2 Fe, and corners with 8 Fe (Fe–O/F–Fe 124 to 138°).", "No other structure of this formula was found to lie lower.", "Occupations of the d shells' natural orbitals, out of 1 for each spin, with U = 2.5 eV on Fe: Fe1, majority 1.00, 0.99 × 3, 0.98 and minority 0.24, 0.22, 0.13, 0.12, 0.08; Fe2, majority 1.00, 0.99 × 3, 0.98 and minority 0.24, 0.23, 0.13, 0.12, 0.08; Fe3, majority 0.99 × 5 and minority 0.24, 0.22, 0.13, 0.12, 0.09; Fe4, majority 1.00, 0.99 × 3, 0.98 and minority 0.27, 0.18, 0.15, 0.11, 0.07. Other sites are left out.", "The electrons with a U may settle in several states, and this is the lowest that a search found in this cell."]}, "run_times": {"relaxation_and_ground_state": ["The learned potential PET-OMat, first guess at the structure, which DFT may not use (30 atoms): 13 s on 4 vCPUs (AMD EPYC).", "r²SCAN+U single point, 70 runs: from 8 s (30 atoms, 32 k-points, light settings) to 4.8 min (60 atoms, 56 k-points, spin-polarised) on 16 vCPUs, summing to 65 min.", "r²SCAN+U search for the lowest filling of the orbitals (30 atoms, 9 k-points, spin-polarised, light settings): 6.3 min on 4 vCPUs (Intel Xeon).", "r²SCAN+U search for the lowest filling of the orbitals (60 atoms, 12 k-points, spin-polarised, light settings): 72 s on 16 vCPUs (Intel Xeon).", "r²SCAN+U relaxation, 7 runs (spin-polarised): from 66 s (30 atoms, 60 k-points, 6 steps) to 5.6 min (60 atoms, 36 k-points, 6 steps) on 16 vCPUs, summing to 23 min.", "r²SCAN+U single point with band energies, 4 runs (60 atoms, 56 k-points, spin-polarised): from 2.4 min (bands at 15 k-points) to 7.1 min (bands at 111 k-points) on 16 vCPUs (Intel Xeon), summing to 18 min.", "Together these used 29 vCPU-hours."]}}